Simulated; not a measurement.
{"formula": "Ca2NbN3", "space_group": "C2/c", "property": "Seebeck coefficient against doping and temperature", "of": {"carriers": "electrons"}, "method": {"name": "Boltzmann equation at a constant relaxation time, on r²SCAN's bands with spin–orbit coupling", "program": "The DFT code and BoltzTraP2 26.3.1", "known_error": "In our only tests with gaps over 1 eV in r²SCAN, on three oxides and TiCoSb, whose gaps reach 2.2 eV, it fell short of all 14 measured coefficients, typically by a third."}, "notes": ["BoltzTraP2 interpolated the bands from 314 k-points that symmetry leaves distinct, and misses further points near the edges by about 1 meV.", "Each mass is that of one parabolic band with as many electrons and the same conductivity or Seebeck coefficient.", "The values without an axis are for grains of all orientations side by side. In so low a symmetry the axes are the conductivity's principal ones, which are found anew at each doping and temperature.", "While one sign of carrier conducts, the coefficient depends on how the relaxation time changes with energy, and not on its length. The second set of values has scattering in proportion to the density of states, which in doped crystals missed measurements by more, nearly always falling short, and sometimes had the wrong sign.", "The highest power factor is sought among the dopings of 10¹⁷ to 10²¹ per cm³ that give the coefficient the carriers' own sign, and leave the Fermi level within 0.5 eV of the gap.", "Doping only moves the Fermi level in the static crystal's bands, which is crude at 10²¹ per cm³. Phonon drag and polarons are left out, and whether the crystal can be so doped or so heated isn't calculated.", "The remaining notes are on the crystal's structure and ground state.", "The gap in r²SCAN is typically 20 to 30% too narrow, by our tests."], "caution": "Some of these results are doubtful; see the notes after them.", "values": {"net_doping_per_cm3": [1e+18, 1e+19, 1e+20, 1e+21], "seebeck_coefficient_microvolt_per_K": {"300 K": [-489, -294, -121, -34], "600 K": [-582, -384, -197, -66], "900 K": [-638, -440, -248, -93]}, "seebeck_coefficient_with_scattering_by_density_of_states_microvolt_per_K": {"300 K": [-436, -244, -83, -12], "600 K": [-527, -330, -146, -24], "900 K": [-578, -381, -190, -40]}, "seebeck_coefficient_by_axis_microvolt_per_K": {"best conducting": {"300 K": [-489, -294, -120, -36], "600 K": [-582, -384, -197, -68], "900 K": [-639, -442, -250, -96]}, "second": {"300 K": [-490, -295, -122, -33], "600 K": [-583, -386, -198, -65], "900 K": [-639, -441, -249, -93]}, "third": {"300 K": [-489, -294, -121, -29], "600 K": [-581, -383, -195, -58], "900 K": [-634, -436, -244, -85]}}, "conductivity_over_relaxation_time_1e18_per_ohm_m_s": {"300 K": [0.049, 0.49, 4.7, 38], "600 K": [0.046, 0.46, 4.5, 37], "900 K": [0.043, 0.43, 4.2, 35]}, "conductivity_over_relaxation_time_by_axis_1e18_per_ohm_m_s": {"best conducting": {"300 K": [0.083, 0.82, 7.9, 64], "600 K": [0.077, 0.77, 7.5, 63], "900 K": [0.072, 0.72, 7.0, 60]}, "second": {"300 K": [0.033, 0.33, 3.2, 26], "600 K": [0.031, 0.31, 3.0, 25], "900 K": [0.029, 0.29, 2.8, 24]}, "third": {"300 K": [0.032, 0.32, 3.1, 23], "600 K": [0.03, 0.3, 2.9, 22], "900 K": [0.028, 0.28, 2.7, 21]}}, "undoped_seebeck_coefficient_microvolt_per_K": {"900 K": -86}, "undoped_seebeck_coefficient_with_scattering_by_density_of_states_microvolt_per_K": {"900 K": 71}, "undoped_seebeck_coefficient_by_axis_microvolt_per_K": {"best conducting": {"900 K": 14}, "second": {"900 K": -201}, "third": {"900 K": -294}}, "undoped_conductivity_over_relaxation_time_1e18_per_ohm_m_s": {"900 K": 0.00092}, "undoped_conductivity_over_relaxation_time_by_axis_1e18_per_ohm_m_s": {"best conducting": {"900 K": 0.0017}, "second": {"900 K": 0.00053}, "third": {"900 K": 0.00052}}, "undoped_carriers_of_each_sign_per_cm3": {"900 K": 1.1e+16}, "fermi_level_above_the_conduction_band_bottom_eV": {"300 K": [-0.08, -0.02, 0.07, 0.32], "600 K": [-0.22, -0.1, 0.04, 0.31], "900 K": [-0.38, -0.2, -0.01, 0.29]}, "conductivity_mass_in_electron_masses": {"300 K": [0.57, 0.57, 0.6, 0.75], "600 K": [0.61, 0.61, 0.63, 0.77], "900 K": [0.66, 0.66, 0.67, 0.81]}, "seebeck_mass_in_electron_masses": {"300 K": [0.97, 0.97, 0.98, 1.1], "600 K": [0.99, 0.99, 1.0, 1.1], "900 K": [1.0, 1.0, 1.0, 1.1]}, "highest_power_factor_over_relaxation_time_1e10_W_per_m_K2_s": {"300 K": 7.0, "600 K": 19, "900 K": 34}, "doping_at_that_power_factor_per_cm3": {"300 K": 8e+19, "600 K": 3e+20, "900 K": 4e+20}, "seebeck_coefficient_at_that_power_factor_microvolt_per_K": {"300 K": -135, "600 K": -133, "900 K": -139}, "gap_of_these_bands_eV": 1.44}, "structure": {"cell": {"a": 10.343, "b": 6.724, "c": 5.949, "beta": 116.94}, "sites": [["Ca", "8f", 0.1672, 0.0837, 0.0798], ["Nb", "4e", 0, 0.4195, 0.25], ["N", "4e", 0, 0.1332, 0.25], ["N", "8f", 0.1416, 0.4385, 0.0617]], "relaxed_in": "r²SCAN", "starting_structure": "a guess, made by putting other elements into another crystal's structure, and relaxing or resizing it with learned potentials"}, "ground_state": {"method": "r²SCAN", "program": "dft", "energy_above_hull_meV_per_atom": 17, "magnetic_order": "none"}, "notes_on_the_results": {"notes": ["The bands have a gap of 1.44 eV, against a gap of 1.44 eV without spin–orbit coupling.", "Within 0.3 eV of their bottom, the conduction bands have minima at a point near k = (0.56, 0, −0.31) (2 valleys). Here k is in the reciprocal axes of the conventional cell. Valleys with a barrier of under 15 meV between them count as one.", "The undoped values hang on the gap, and the coefficient above all on the assumption that electrons and holes have the same relaxation time. At 900 K the two sets disagree even in its sign, so the bands alone don't settle it. At 900 K they hold only for a perfect crystal, since a real one's defects can outnumber so few carriers. At 300 and 600 K the gap is too wide for the sums to give them.", "The remaining notes are on the crystal's structure and ground state.", "The crystal lies 17 meV per atom above another structure of this formula, one from our own calculations in space group Cc."]}, "run_times": {"this_property": ["r²SCAN+SOC single point with band energies, 3 runs (12 atoms, 48 k-points): from 17 s (bands at 73 k-points) to 29 s (bands at 160 k-points) on 16 vCPUs (AMD EPYC), summing to 68 s.", "BoltzTraP2, band interpolation and Boltzmann transport (12 atoms, 7 bands, 314 irreducible k-points): 6 s on 4 vCPUs (Intel Xeon).", "BoltzTraP2, band interpolation and search for valleys (12 atoms, 7 bands, 314 irreducible k-points): 3 s on 4 vCPUs (Intel Xeon).", "Together these used 19 vCPU-minutes."]}}